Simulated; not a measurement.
{"formula": "Zr6Cr7", "space_group": "C2/m", "property": "altermagnetism and spin splitting", "method": {"name": "r²SCAN", "program": "dft", "known_error": "Its classing of a given order agreed with a second analysis for all 137 antiferromagnets in our tests, so it is as sure as the calculated order and structure."}, "notes": ["The remaining notes are on the crystal's structure and ground state.", "r²SCAN puts the magnetic metals Cr, Fe and Co too low in energy beside many of their compounds, so one that has been made can seem unstable, most of all where that element is among its competing phases.", "r²SCAN can give a metal moments that are too large, or that the real one lacks, and can choose the wrong order.", "r²SCAN's large moments on Cr made several metals' volumes over 5% too large in our tests."], "caution": "The crystal's structure or ground state is in some doubt; see the notes after the results.", "values": {"is_altermagnet": false, "largest_spin_moment_within_a_sphere_μB": 2.91}, "structure": {"cell": {"a": 8.732, "b": 5.489, "c": 10.417, "beta": 108.6}, "sites": [["Zr", "4i", 0.1697, 0, 0.4998], ["Zr", "4i", 0.3501, 0, 0.0462], ["Zr", "4i", 0.4552, 0, 0.3571], ["Cr", "2a", 0, 0, 0], ["Cr", "4i", 0.0941, 0, 0.7743], ["Cr", "8j", 0.1539, 0.2508, 0.2151]], "relaxed_in": "r²SCAN", "starting_structure": "a calculated one from the Alexandria database"}, "ground_state": {"method": "r²SCAN", "program": "dft", "energy_above_hull_meV_per_atom": 126, "magnetic_order": "antiferromagnetic"}, "notes_on_the_results": {"notes": ["In the calculated order, spins are opposed in all of the Cr2–Cr3 pairs at 2.56 Å and in all at 2.60 Å. An element's sites are numbered as they come in the structure. The real crystal's pattern can be another.", "It isn't an altermagnet, since a translation takes one spin's atoms to the other's, which makes the two spins' bands the same at every k-point. None of the orders that were searched is one.", "The remaining notes are on the crystal's structure and ground state.", "The crystal's relaxation began in space group R-3m with 13 atoms in the primitive cell, and didn't keep that symmetry.", "A non-collinear magnetic order, of which none was calculated, is likely to be lower."]}}